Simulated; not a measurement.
{"formula": "Ni2Te2BrCl", "space_group": "Pmm2", "property": "a calculation that gave no result", "of": {"calculation": "the spins' linear response", "settings": {"transition": "Curie", "functional": "r2SCAN"}}, "method": {"name": "the spins' linear response, for the crystal as relaxed in r²SCAN+rVV10", "program": "dft"}, "notes": ["The remaining notes are on the crystal's structure and ground state.", "Without a U, r²SCAN+rVV10 can turn an insulating oxide or halide with moments into a metal.", "r²SCAN+rVV10 can give a metal moments that are too large, or that the real one lacks, and can choose the wrong order."], "caution": "The crystal's structure or ground state is in some doubt; see the notes after the results.", "structure": {"cell": {"a": 3.495, "b": 5.379, "c": 7.167}, "sites": [["Ni", "1a", 0, 0, 0], ["Ni", "1d", 0.5, 0.5, 0.2881], ["Te", "1b", 0, 0.5, 0.0392], ["Te", "1c", 0.5, 0, 0.2545], ["Br", "1b", 0, 0.5, 0.5183], ["Cl", "1c", 0.5, 0, 0.7882]], "relaxed_in": "r²SCAN+rVV10", "starting_structure": "a calculated one, made by putting other elements into a structure from the Materials Project or the Crystallography Open Database and relaxing it with the learned potential PET-OMat"}, "ground_state": {"method": "r²SCAN+rVV10", "program": "dft", "energy_above_hull_meV_per_atom": 119, "magnetic_order": "ferrimagnetic", "kind_of_order_is_decided_in_this_method": false}, "notes_on_the_results": {"notes": ["The calculation in r²SCAN gave no ordering temperature. The response couldn't be completed, as happens where a moment dies on the finer mesh or the state is unstable, so there are no values.", "The remaining notes are on the crystal's structure and ground state.", "The crystal's relaxation moved far from the starting structure.", "In its magnetic order, a distortion shifts atoms by up to 0.09 Å, which is averaged out in the structure that is given."]}, "run_times": {"this_calculation": ["r²SCAN single point (12 atoms, 63 k-points, spin-polarised, light settings): 38 s on 4 vCPUs (Intel Xeon).", "r²SCAN single point with exchange couplings, stopped by an error (12 atoms, 8×8×8 k-mesh, spin-polarised): 85 min on 16 vCPUs (Intel Xeon).", "Together these used 23 vCPU-hours."]}}